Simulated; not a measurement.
{"material": "amorphous SiO₂/largely crystalline HfO₂ with an oxide layer of 75% Pb and 25% Sc", "family": "dipole layers between amorphous silica and largely crystalline hafnia", "design": {"dopant": "Sc", "codopant": "Pb", "share": 75}, "added_cations_1e14_per_cm2": {"Pb": 5.44, "Sc": 1.81}, "method": "Learned potentials made this structure. NEP89 quenched the two films, and PET-MAD relaxed them, and then, with every mass set to 25 u, melted the middle of the stack at 5000 K, held it at 3200 K for 4.5 ps, cooled it to 1400 K in 9 ps and then to 100 K, and relaxed it. r²SCAN at 500 eV (PAW, Γ point, dipole correction) then relaxed it for up to 12 steps, towards 0.12 eV/Å. Atoms tagged 0 stayed where the potentials put them, and those tagged 2 moved as one body. The undoped stacks' and crystalline oxides' values were calculated beforehand in the DFT code, with the same PAW files. A threshold shift is the vacuum step of a blank, which is the same stack with a layer of HfO₂, less this stack's.", "check_against_measurements": "This method missed its check: for six elements, differences between mean shifts were 0.32 V off, where 0.25 was allowed and predicting no change gives 0.44. That supports a large change's direction, and not its size. The other quantities are unchecked. No measured shift was compared for Pb. Measured with Sc alone, in other stacks: −0.05 V for a whole film of its oxide, with fixed charge taken out (Adachi et al., ECS Transactions 11(4), 157, 2007).", "limits": "There is no silicon channel, gate metal or fixed charge, and the layer was put at the interface by hand. The potentials have no explicit long-range electrostatics. PET-MAD's energies favour large dipoles more than r²SCAN's do, so it probably exaggerates differences between layers. The slab's free faces can set its gap. The melt's height is fixed by an assumed volume for each oxide, which the added thickness mostly repeats.", "note": "This is one small glass. Its step scatters from glass to glass by 0.6 to 1.2 V, depending on the layer, so only the mean of many is a prediction. A state's shares are as the DFT code divides it among the atoms, and another division would give other shares.", "zero_of_the_shifts": "The blank only adds HfO₂ to HfO₂, which should shift nothing, yet its vacuum step lies 0.26 ± 0.05 V from that of the stack with no layer, for an unknown cause. So the zero of these shifts is unsure by about that much, and those from the blank were mostly more negative than the measured ones.", "threshold_shift_of_all_cells_V": {"mean": -0.781, "standard_error": 0.069, "cells": 127, "mean_from_the_stack_with_no_layer": -0.507}, "r2SCAN": {"vacuum_step_hafnia_less_silica_eV": -1.144, "slab_gap_eV": 3.765, "highest_filled_state_shares": {"Si": 0.03, "O": 0.76, "Hf": 0.0, "Sc": 0.0, "Pb": 0.21}, "lowest_empty_state_shares": {"Si": 0.01, "O": 0.36, "Hf": 0.06, "Sc": 0.02, "Pb": 0.55}, "threshold_shift_V": -0.382, "largest_force_left_eV_per_angstrom": 0.114, "dopants": {"Pb": {"effective_coordination_number": 3.18, "oxygen_bond_angstrom": 2.307, "share_of_its_oxygens_on_Si": 0.45, "share_of_its_oxygens_on_Hf": 0.65}, "Sc": {"effective_coordination_number": 4.76, "oxygen_bond_angstrom": 2.057, "share_of_its_oxygens_on_Si": 0.11, "share_of_its_oxygens_on_Hf": 1.0}}, "Si_O_Si_bridges": 43, "oxygens_on_one_Si": 10, "O_O_bonds": 0}, "structure_from_the_learned_potentials": {"cell_angstrom": [10.5, 10.5, 30.0], "elements": "Si Si O O Si O Si O Si Si O O O O O O Si O O Si O O Si O O O O O Si O O O O Si O O Si Si O O Si O Si Si O O Si Si O O O O O O Si O O O O O O O Si O O Si O Si Si O O Si O O O Hf Hf O Hf Hf O Hf Hf O O O O O O Hf O O O O O O O O O Hf Hf O O O Hf Hf O O O Hf O O O O Hf O Hf O O Hf Hf O Hf Hf Hf Hf O O O O O Hf O Hf O O O O O Hf O O O Hf O O Sc Pb O Pb O O O Pb Pb Pb Sc O O Pb O", "tags": "10101111000111100010000110110000000110011110001110101001110001100001000111221222111212212211122122212112111212222121112212112121112222112121112211111111111111111", "positions_angstrom": [[0.469, 3.461, 12.15], [3.743, 7.962, 6.441], [10.37, 4.863, 12.634], [6.683, 7.696, 8.336], [9.656, 6.224, 12.128], [1.236, 7.88, 9.76], [7.93, 9.674, 11.237], [2.707, 5.643, 9.495], [7.82, 4.75, 7.494], [2.595, 2.684, 7.77], [5.491, 1.182, 6.607], [9.734, 1.162, 16.335], [3.194, 5.578, 12.809], [6.954, 2.122, 16.947], [6.727, 9.863, 10.184], [7.615, 5.301, 9.012], [2.109, 6.927, 8.75], [10.08, 1.79, 8.606], [6.255, 6.766, 10.8], [6.416, 6.373, 9.22], [4.412, 10.348, 8.569], [3.906, 3.559, 8.089], [4.159, 0.345, 7.033], [10.384, 9.245, 17.493], [7.351, 8.669, 12.369], [9.396, 4.462, 7.33], [4.431, 3.143, 13.141], [4.605, 0.625, 11.095], [6.806, 7.455, 6.724], [1.114, 6.364, 7.618], [6.284, 1.548, 9.104], [2.072, 2.208, 9.206], [2.573, 7.153, 5.588], [4.028, 4.717, 9.21], [5.128, 5.672, 8.557], [0.054, 3.3, 10.589], [10.084, 7.905, 9.824], [6.64, 1.864, 7.538], [7.368, 5.939, 6.468], [2.095, 3.309, 12.17], [10.124, 0.701, 12.297], [8.113, 6.192, 12.634], [0.387, 8.497, 13.901], [9.496, 8.738, 6.796], [3.752, 9.564, 6.141], [1.523, 3.654, 7.097], [9.984, 0.312, 17.649], [0.592, 1.983, 9.82], [4.272, 4.153, 10.711], [0.493, 5.216, 5.401], [0.032, 7.45, 12.698], [6.892, 3.44, 7.261], [10.354, 2.179, 12.974], [9.544, 8.254, 8.357], [1.056, 6.641, 6.026], [9.684, 6.48, 10.508], [9.323, 9.053, 10.667], [0.556, 0.769, 10.925], [3.296, 7.754, 8.005], [2.926, 1.389, 6.88], [8.011, 1.134, 7.141], [8.675, 2.254, 20.544], [3.57, 4.149, 12.221], [10.473, 7.84, 5.844], [5.292, 7.533, 6.108], [9.605, 1.288, 7.112], [10.063, 10.273, 6.731], [5.447, 0.335, 9.784], [0.107, 3.94, 6.393], [7.954, 8.522, 6.254], [10.096, 2.412, 6.004], [6.809, 7.125, 12.324], [8.723, 7.509, 18.954], [5.393, 4.651, 15.9], [2.015, 4.033, 22.782], [8.735, 0.532, 24.164], [7.21, 4.079, 16.595], [4.734, 7.538, 22.589], [3.488, 0.534, 24.174], [6.149, 2.283, 23.064], [6.082, 7.612, 18.94], [10.094, 7.675, 20.485], [1.767, 5.713, 18.904], [9.986, 4.036, 22.578], [0.692, 2.22, 20.955], [9.985, 0.535, 22.582], [4.784, 2.287, 24.54], [3.17, 0.194, 19.353], [4.734, 0.538, 22.586], [0.902, 5.784, 23.064], [1.244, 7.616, 19.19], [8.525, 0.527, 11.953], [0.792, 3.876, 18.902], [9.983, 7.535, 22.579], [2.014, 7.536, 22.784], [6.012, 2.326, 20.764], [10.032, 2.286, 24.538], [7.592, 9.285, 24.588], [7.592, 5.78, 24.593], [7.172, 5.935, 19.25], [6.149, 9.284, 23.066], [7.689, 9.076, 17.028], [3.614, 3.29, 18.512], [2.342, 2.284, 24.599], [10.367, 3.988, 16.857], [9.91, 0.525, 20.53], [3.497, 2.318, 20.871], [2.343, 9.285, 24.598], [10.499, 5.941, 17.273], [3.487, 7.534, 24.176], [7.264, 0.534, 22.772], [4.734, 4.041, 22.588], [2.014, 0.534, 22.786], [0.646, 9.379, 20.972], [0.902, 2.284, 23.067], [8.68, 0.478, 18.679], [7.277, 2.215, 19.041], [3.18, 5.369, 20.268], [10.034, 9.28, 24.538], [8.738, 7.53, 24.165], [9.85, 3.966, 20.428], [7.591, 2.282, 24.587], [4.739, 0.638, 20.477], [7.236, 9.258, 19.16], [0.901, 9.283, 23.067], [9.167, 7.576, 16.882], [7.264, 4.034, 22.774], [5.819, 5.706, 20.838], [8.564, 5.495, 20.554], [1.956, 8.359, 14.226], [7.261, 7.532, 22.78], [3.487, 4.034, 24.175], [10.033, 5.781, 24.535], [8.737, 4.031, 24.163], [0.564, 5.779, 20.848], [3.093, 5.934, 17.437], [4.784, 5.785, 24.55], [5.833, 9.406, 20.914], [2.341, 5.785, 24.595], [4.6, 3.97, 20.321], [1.674, 3.57, 16.219], [8.644, 9.348, 20.638], [4.786, 9.286, 24.544], [6.147, 5.782, 23.071], [6.118, 0.491, 18.941], [8.732, 3.7, 18.304], [2.17, 2.107, 19.422], [4.222, 7.562, 20.403], [7.537, 6.129, 17.042], [5.444, 6.879, 15.791], [5.658, 7.007, 13.446], [6.246, 4.114, 18.764], [0.085, 10.026, 13.304], [7.725, 0.452, 15.558], [3.545, 1.188, 12.875], [2.232, 9.14, 17.859], [3.499, 4.15, 16.712], [8.858, 4.025, 15.566], [9.83, 8.134, 15.09], [3.34, 7.674, 12.52], [0.618, 0.848, 18.699]]}, "structure_after_r2SCAN": {"cell_angstrom": [10.5, 10.5, 30.0], "elements": "Si Si O O Si O Si O Si Si O O O O O O Si O O Si O O Si O O O O O Si O O O O Si O O Si Si O O Si O Si Si O O Si Si O O O O O O Si O O O O O O O Si O O Si O Si Si O O Si O O O Hf Hf O Hf Hf O Hf Hf O O O O O O Hf O O O O O O O O O Hf Hf O O O Hf Hf O O O Hf O O O O Hf O Hf O O Hf Hf O Hf Hf Hf Hf O O O O O Hf O Hf O O O O O Hf O O O Hf O O Sc Pb O Pb O O O Pb Pb Pb Sc O O Pb O", "tags": "10101111000111100010000110110000000110011110001110101001110001100001000111221222111212212211122122212112111212222121112212112121112222112121112211111111111111111", "positions_angstrom": [[0.537, 3.496, 12.125], [3.743, 7.962, 6.441], [10.483, 4.921, 12.579], [6.683, 7.696, 8.336], [9.785, 6.278, 12.061], [1.254, 7.907, 9.736], [7.96, 9.711, 11.207], [2.708, 5.643, 9.501], [7.82, 4.75, 7.494], [2.595, 2.684, 7.77], [5.491, 1.182, 6.607], [10.823, 1.639, 16.222], [3.268, 5.576, 12.802], [8.028, 2.453, 16.813], [6.748, 9.869, 10.161], [7.615, 5.301, 9.012], [2.109, 6.927, 8.75], [10.08, 1.79, 8.606], [6.339, 6.769, 10.801], [6.416, 6.373, 9.22], [4.412, 10.348, 8.569], [3.906, 3.559, 8.089], [4.159, 0.345, 7.033], [11.42, 9.566, 17.08], [7.39, 8.724, 12.355], [9.396, 4.462, 7.33], [4.508, 3.147, 13.16], [4.627, 0.616, 11.108], [6.806, 7.455, 6.724], [1.114, 6.364, 7.618], [6.284, 1.548, 9.104], [2.072, 2.208, 9.206], [2.573, 7.153, 5.588], [4.028, 4.717, 9.21], [5.128, 5.672, 8.557], [0.101, 3.336, 10.57], [10.106, 7.918, 9.81], [6.64, 1.864, 7.538], [7.368, 5.939, 6.468], [2.157, 3.295, 12.166], [10.163, 0.75, 12.221], [8.266, 6.304, 12.65], [0.756, 8.579, 13.581], [9.496, 8.738, 6.796], [3.752, 9.564, 6.141], [1.523, 3.654, 7.097], [11.094, 0.619, 17.413], [0.599, 2.012, 9.798], [4.306, 4.149, 10.703], [0.493, 5.216, 5.401], [0.252, 7.512, 12.452], [6.892, 3.44, 7.261], [10.376, 2.218, 12.925], [9.544, 8.254, 8.357], [1.056, 6.641, 6.026], [9.692, 6.474, 10.439], [9.347, 9.072, 10.65], [0.588, 0.789, 10.872], [3.296, 7.754, 8.005], [2.926, 1.389, 6.88], [8.011, 1.134, 7.141], [9.852, 2.516, 20.389], [3.637, 4.139, 12.234], [10.473, 7.84, 5.844], [5.292, 7.533, 6.108], [9.605, 1.288, 7.112], [10.063, 10.273, 6.731], [5.452, 0.333, 9.783], [0.107, 3.94, 6.393], [7.954, 8.522, 6.254], [10.096, 2.412, 6.004], [6.919, 7.16, 12.301], [9.821, 7.819, 18.829], [6.378, 4.876, 15.63], [3.203, 4.327, 22.559], [9.923, 0.826, 23.941], [8.165, 4.416, 16.422], [5.921, 7.832, 22.366], [4.676, 0.828, 23.951], [7.337, 2.578, 22.841], [7.18, 7.899, 18.835], [11.27, 7.937, 20.275], [2.84, 6.0, 18.494], [11.174, 4.331, 22.355], [1.876, 2.498, 20.718], [11.172, 0.829, 22.359], [5.972, 2.582, 24.317], [4.329, 0.498, 19.156], [5.922, 0.832, 22.363], [2.09, 6.078, 22.841], [2.327, 7.908, 18.846], [8.564, 0.57, 11.907], [1.958, 4.137, 18.67], [11.171, 7.83, 22.356], [3.202, 7.83, 22.561], [7.17, 2.644, 20.561], [11.22, 2.581, 24.315], [8.78, 9.579, 24.365], [8.779, 6.074, 24.37], [8.305, 6.235, 19.126], [7.337, 9.578, 22.843], [8.728, 9.364, 16.937], [4.74, 3.54, 18.169], [3.529, 2.579, 24.376], [11.348, 4.126, 16.656], [11.082, 0.797, 20.322], [4.652, 2.666, 20.599], [3.53, 9.579, 24.376], [11.549, 6.129, 17.091], [4.674, 7.829, 23.953], [8.452, 0.828, 22.549], [5.922, 4.336, 22.365], [3.202, 0.829, 22.563], [1.842, 9.642, 20.738], [2.089, 2.578, 22.844], [9.837, 0.776, 18.491], [8.443, 2.512, 18.884], [4.406, 5.738, 19.755], [11.221, 9.575, 24.315], [9.926, 7.825, 23.942], [11.024, 4.236, 20.205], [8.778, 2.576, 24.364], [5.894, 0.959, 20.267], [8.359, 9.549, 19.019], [2.088, 9.578, 22.844], [10.149, 7.78, 16.761], [8.452, 4.329, 22.551], [6.966, 5.964, 20.673], [9.764, 5.791, 20.366], [2.35, 8.589, 13.683], [8.448, 7.826, 22.557], [4.674, 4.328, 23.952], [11.221, 6.076, 24.312], [9.925, 4.326, 23.94], [1.779, 6.072, 20.585], [4.088, 6.111, 16.903], [5.972, 6.079, 24.327], [6.986, 9.725, 20.718], [3.529, 6.079, 24.372], [5.75, 4.296, 20.057], [2.638, 3.636, 15.995], [9.82, 9.658, 20.466], [5.974, 9.581, 24.322], [7.335, 6.076, 22.848], [7.272, 0.797, 18.758], [9.896, 3.931, 18.202], [3.32, 2.411, 19.161], [5.299, 7.912, 20.198], [8.601, 6.361, 16.994], [5.984, 7.071, 15.708], [5.736, 7.016, 13.38], [7.378, 4.418, 18.573], [0.198, 10.094, 13.204], [8.738, 0.747, 15.494], [3.54, 1.184, 12.888], [3.275, 9.573, 17.665], [4.472, 4.21, 16.317], [9.826, 4.317, 15.411], [10.429, 8.124, 14.882], [3.636, 7.576, 12.146], [1.808, 1.025, 18.447]]}, "run_times": ["melt and quench of 2 cells with the learned potential PET-MAD, 64 runs (161 atoms): 2,574 to 8,389 s each on 4 vCPUs (AMD EPYC, Intel Xeon).", "r²SCAN relaxation, 128 runs (161 atoms): 114 to 1,259 s each on 16 vCPUs (AMD EPYC, Intel Xeon).", "HSE06 single point, 4 runs (161 atoms): 429 to 962 s each on 16 vCPUs (AMD EPYC, Intel Xeon)."]}